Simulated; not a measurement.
{"formula": "CaAu2Ga5", "space_group": "Immm", "property": "relaxed structure and formation energy", "method": {"name": "r²SCAN", "program": "our DFT code", "known_error": "On alloys and other crystals with few anions or none in our tests, it missed measured formation enthalpies by 0.05 eV per atom and volumes by 1.5% on average. Its competing phases and elements may have used any of our builds. Put on one zero, their energies agreed within 0.13 meV per atom in nine of ten, but about one magnetic run in fifty ended in another state."}, "notes": ["A learned potential took the relaxation's first steps, and DFT finished it. No distortion of lower symmetry was looked for, except any that an order of spins or orbitals brings, so the crystal may be unstable against one.", "The values with spin–orbit coupling rest on a further run, with no atom moved. All the others leave it out. In our tests on six compounds, our DFT code and VASP differed by 0.01 eV per atom on average in the coupling's effect on the formation energy.", "The hull is built from a list of measured and predicted phases of these elements, in the same method. Most of those were relaxed by a learned potential and then loosely by DFT, which in a few left the potential's cell as it was.", "In our tests the cohesive energies of 22 transition metals missed by 0.4 eV per atom on average, and a compound carries its elements' errors in proportion.", "The states at the Fermi level are averaged over about 0.1 eV.", "A label such as Ga1 counts that element's sites, in the structure's order.", "The formation energy is relative to fcc Ca, fcc Au and α-Ga.", "Our list of phases has no other structure of this formula, so none was compared."], "values": {"formation_energy_eV_per_atom": -0.355, "energy_above_hull_meV_per_atom": 80, "cohesive_energy_eV_per_atom": 3.25, "band_gap_eV": 0.0, "states_at_fermi_level_per_eV_per_atom": 0.33, "unenhanced_sommerfeld_coefficient_mJ_per_K2_per_mol_of_atoms": 0.77, "density_g_per_cm3": 8.5, "volume_Å3_per_atom": 19.1, "magnetic_order": "none", "formation_energy_with_spin_orbit_eV_per_atom": -0.369, "band_gap_with_spin_orbit_eV": 0.0, "states_at_fermi_level_with_spin_orbit_per_eV_per_atom": 0.32, "dimensions_of_bonding": 3, "is_polar": false, "nearest_neighbours_Å": {"Au–Ga": 2.55, "Ca–Au": 3.16}, "neighbours": {"Ca": "4 Au at 3.16 Å and 8 Ga at 3.38 Å", "Au": "7 Ga (2 at 2.55, 1 at 2.61 and 4 at 2.77 Å) and 2 Ca at 3.16 Å", "Ga1": "2 Au at 2.61 Å and 8 Ga at 2.83 Å", "Ga2": "3 Au (1 at 2.55 and 2 at 2.77 Å), 6 Ga (1 at 2.73, 3 at 2.83 and 2 at 3.20 Å) and 2 Ca at 3.38 Å"}, "lowest_mixture_of_other_formulas": [{"formula": "CaAuGa3", "space_group": "Cmcm", "share_of_atoms": 0.625, "formation_energy_eV_per_atom": -0.56, "structure_is_by_analogy": true}, {"formula": "AuGa2", "space_group": "Fm-3m", "share_of_atoms": 0.375, "formation_energy_eV_per_atom": -0.225, "structure_is_from": "the Materials Project"}], "energy_above_that_mixture_meV_per_atom": 80}, "structure": {"cell": {"a": 4.065, "b": 7.483, "c": 10.048}, "sites": [["Ca", "2a", 0, 0, 0], ["Au", "4j", 0.5, 0, 0.2404], ["Ga", "2d", 0.5, 0, 0.5], ["Ga", "8l", 0, 0.1891, 0.364]], "relaxed_in": "r²SCAN", "before_relaxation": {"source": "a calculated one from the Alexandria database", "space_group": "Immm", "cell": {"a": 4.078, "b": 7.743, "c": 10.121}, "sites": [["Ca", "2a", 0, 0, 0], ["Au", "4j", 0.5, 0, 0.2382], ["Ga", "2d", 0.5, 0, 0.5], ["Ga", "8l", 0, 0.1916, 0.3623]]}}, "notes_on_the_results": {"notes": ["No moments survive from a start with parallel spins."]}, "run_times": {"relaxation_and_ground_state": ["The learned potential PET-MAD, first guess at the structure, which DFT may not use (8 atoms): 12 s on 4 vCPUs (AMD EPYC).", "Our DFT code, r²SCAN single point, 4 runs (8 atoms): from 10 s (288 k-points, light settings) to 50 s (576 k-points) on 4 vCPUs, summing to 88 s.", "Our DFT code, r²SCAN relaxation, 2 runs (8 atoms): 9 s (288 k-points, 6 steps) and 10 s (576 k-points, 5 steps) on 16 vCPUs.", "Our DFT code, r²SCAN single point with band energies (8 atoms, 288 k-points, bands at 244 k-points): 11 s on 16 vCPUs (AMD EPYC).", "Our DFT code, r²SCAN single point with density of states (8 atoms, 135 k-points, 1,080-point k-mesh for the density of states): 19 s on 4 vCPUs (AMD EPYC).", "Our DFT code, r²SCAN+SOC single point with density of states (8 atoms, 135 k-points, 1,080-point k-mesh for the density of states): 23 s on 16 vCPUs (AMD EPYC).", "Together these used 22 vCPU-minutes."]}}